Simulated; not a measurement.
{"formula": "Na3SbO3", "space_group": "I-43m", "property": "point defect", "of": {"defect": "O vacancy"}, "method": {"name": "DD-RSH-CAM supercell at one k-point, with the atoms held where r²SCAN left them after a search in PBEsol, and corrected for its size", "program": "VASP 6.6.1, with our DFT code for the band gap and the permittivities, and pydefect 0.10.1 for the correction", "known_error": "Seven anion vacancies' levels were 0.2 eV from measured ones on average."}, "notes": ["Charges from +2 to 0 were calculated, in a supercell of 56 atoms whose images lie 9.5 Å apart. There, at one mean-value k-point, away from Γ, VASP relaxed six defect structures with PBEsol, and then, with r²SCAN, the best at each charge that the defect held. A relaxation stops, often at its first step in the second functional, once it is predicted to gain under 4 meV more in the first or 8 meV in the second, and that gain is counted. One that runs out of steps may have up to 50 meV left. The size correction (after Kumagai and Oba) uses a static permittivity of 6.5.", "The remaining notes are on the crystal's structure and ground state.", "The gap in r²SCAN is typically 20 to 30% too narrow, by our tests."], "caution": "Some of these results are doubtful; see the notes after them.", "values": {"host_band_gap_eV": 5.48, "stable_charges": [2, 1, 0], "further_charges_may_be_stable": true, "transition_levels": [{"charges": "+2/+1", "above_valence_band_eV": 1.33, "below_conduction_band_eV": 4.14}, {"charges": "+1/0", "above_valence_band_eV": 2.73, "below_conduction_band_eV": 2.74}]}, "structure": {"cell": {"a": 9.465}, "sites": [["Na", "24g", 0.1216, 0.1216, 0.3972], ["Sb", "8c", 0.3547, 0.3547, 0.3547], ["O", "24g", 0.1304, 0.1304, 0.6486]], "relaxed_in": "r²SCAN", "starting_structure": "a calculated one from the Materials Project"}, "ground_state": {"method": "r²SCAN", "program": "our DFT code", "energy_above_hull_meV_per_atom": 0, "magnetic_order": "none"}, "notes_on_the_results": {"notes": ["VASP then ran DD-RSH-CAM on three of the defect's structures and on the perfect cell, with the atoms held. Those are the states that were stable in r²SCAN or might become so, and the hybrid hasn't tested any other charge. The valence-band top is the perfect cell's highest level, moved by r²SCAN's step from its k-point to the true top, and the gap of 5.5 eV is DD-RSH-CAM's by our DFT code. These values leave out spin–orbit coupling, which narrows the ground state's gap by 0.05 eV. DD-RSH-CAM's share of exact exchange falls from 100% at short range to 31% at long range, which is the inverse of the crystal's electronic permittivity, and is half way between at 0.4 Å.", "As the Fermi level rises through the gap, the defect's charge goes from +2 to +1, then 0. (+2/+1) lies 1.33 eV above the valence-band top and 4.14 eV below the conduction-band bottom. (+1/0) lies 2.73 eV above the valence-band top and 2.74 eV below the conduction-band bottom. No negative state was found to be stable in the gap.", "Counting from the valence-band top, the study from r²SCAN's energies, in HSE06's gap of 4.1 eV, has (+2/+1) at 0.51 eV; (+1/0) at 1.84 eV. That puts (+2/+1) 3.58 eV and (+1/0) 2.24 eV below HSE06's conduction-band bottom.", "At a charge of +2, its nearest Sb (at first 1.96 Å away) moves about 0.3 Å outwards, and its 3 nearest Na (at first 2.38 Å away) move by 0.1 to 0.4 Å outwards. At a charge of +1, with one unpaired electron and 52% of the atoms' spin on one Sb, its nearest Sb (at first 1.96 Å away) moves about 0.1 Å outwards, and its 3 nearest Na (at first 2.38 Å away) move by 0.1 to 0.4 Å outwards. At a charge of 0, its nearest Sb (at first 1.96 Å away) moves about 0.05 Å outwards, and its 3 nearest Na (at first 2.38 Å away) move about 0.15 Å outwards.", "At a charge of 0, DD-RSH-CAM leaves a force of 1.3 eV/Å, net of any in the perfect cell, on an atom, so that state might gain up to some tenths of an eV by relaxing.", "No run was made at a negative charge, since the search stops where PBEsol shows no level of the defect's own for more electrons, so such a state isn't ruled out.", "In the study in r²SCAN, the last hole at a charge of +2 is bound hardly more deeply, if at all, than one that traps itself in the perfect crystal, which gains 0.45 eV with its self-interaction avoided. So it may belong or pass to the host, and that charge may not be stable. In our tests on nine oxides of Zn, Cd or main-group metals, DD-RSH-CAM's gap was always wider than the measured one, by 0.7 eV on average. So this gap may be too wide, and levels may lie nearer one edge or both than is given."]}, "run_times": {"this_property": ["Our DFT code, r²SCAN DFPT permittivity and Born charges with their ground state (28 atoms, 3×3×3 k-mesh, further k-points of its own for the field's response): 16 s on 16 vCPUs (AMD EPYC).", "Our DFT code, RPA@r²SCAN dielectric matrix at one q-point with its ground state (28 atoms, 1 k-point, 1,769 empty bands, 150 eV screening cutoff): 62 s on 16 vCPUs (Intel Xeon).", "Our DFT code, DD-RSH-CAM single point (28 atoms, 3×3×3 k-mesh): 59 s on 16 vCPUs (Intel Xeon).", "Our DFT code, DD-RSH-CAM's screened stand-in single point with band energies (28 atoms, 3×3×3 k-mesh, bands at 2 k-points): 60 s on 16 vCPUs (AMD EPYC).", "Our DFT code, HSE06 single point with band energies (28 atoms, 3×3×3 k-mesh, bands at 2 k-points): 69 s on 16 vCPUs (AMD EPYC).", "Our DFT code, r²SCAN single point with band energies (28 atoms, 4×4×4 k-mesh, bands at 4 k-points): 17 s on 4 vCPUs (AMD EPYC).", "Our DFT code, r²SCAN DFPT Γ-point phonons, permittivity and Born charges with their ground state (28 atoms, 3×3×3 k-mesh, further k-points of its own for the field's response): 50 s on 16 vCPUs (AMD EPYC).", "pydefect, finite-size charge corrections, 8 runs: 2 to 3 s each on 4 vCPUs, summing to 20 s.", "Its runs, timed or not, include those on the perfect crystal, and the semilocal search for the defect's structures."]}}